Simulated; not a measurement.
{"series": "the step X• + NH₃ → X–NH₂ + H (X is the site's own atom), at the dangling bonds in a stack of SiO₂ on relaxed Si₀.₂₅Ge₀.₇₅(001)", "what_changes": "the site", "about": "These values are gathered from the members' own records, and the series may have further members that aren't given here. A pair of members is compared in the methods that have both. The methods disagree on it if two put it in opposite orders, each by more than any stated margin, and it's otherwise too close to tell if one is within that margin. Signs are counted likewise. A percentage is null where the mean size is within the margin. Agreement between methods doesn't show that they're right.", "quantities": [{"quantity": "the barrier from the start, in eV", "methods_and_checks": ["Plane-wave PAW DFT, with waves that fade out about a cutoff of 510 eV and end at 561, the one k-point (¼, ¼, ¼) and 0.01 eV of Gaussian smearing. A learned potential proposed each route, and r²SCAN and HSE06 each relaxed its ends and its elastic band, unless a member's note says otherwise. The other hybrids are single points on HSE06's path, and the other functionals on r²SCAN's. Each member has its own lowest route, so the partner atoms can differ, as well as what the series changes. A route has a start and an end. Each is this route's own local minimum, with the reactants or the products side by side, and their lowest form can lie well under it. A site alone was relaxed once from the clean stack's structure, with no search for lower forms. Against 10 measured activation energies of H₂'s reaction with dangling bonds and of the H's loss, with zero-point terms, HSE06 was 0.35 eV off on average (16% of their size). That missed our marks, but beat predicting no change between like cases. The others' mean misses were: HISS 0.36 eV (17%), r²SCAN 0.39 eV (18%). At the Si and Ge of a channel, its barriers counted from H₂ in the gas were on average 0.33 eV too low (21%), and its energies to free an H atom 0.48 eV too high (18%). Some of the measured barriers count from H₂ dissolved in the oxide, which could move that first error by 0.1 eV (6%) either way. Those are all in Si, SiGe, SiC or SiO₂, and no other material's, passivant's or step's energy was checked. On SiO₂ on relaxed Si₀.₂₅Ge₀.₇₅(001): The alloy's order has two planes of pure Ge and two of half Ge in turn, which a trend with depth will follow."], "members": [{"member": "a dangling bond on Ge, backed by two Ge and one Si, at H109, 0.5 Å into the Si₀.₂₅Ge₀.₇₅ from interface 2, relaxed Si₀.₂₅Ge₀.₇₅(001) under SiO₂", "note": "In HSE06 and r²SCAN the step between the relaxed ends differs from its name, as Ge3–N213 is bonded at both ends. In HSE06 and r²SCAN the H that is given off ends bonded to Si15, and not as a free atom. In HSE06 the program warned that an end may lie above its minimum, which would make the barrier from it too low. In r²SCAN another route's start, with the reactants placed otherwise, lies 0.12 eV under this one's, so the barrier from there is that much higher.", "HSE06": 1.09, "HISS": 1.15, "LC-ωPBE": 0.81, "r²SCAN": 0.97, "r²SCAN+rVV10": 0.98, "RPBE": 0.95}, {"member": "a dangling bond on Ge, backed by two Si and one Ge, at H107, 1.4 Å into the Si₀.₂₅Ge₀.₇₅ from interface 1, relaxed Si₀.₂₅Ge₀.₇₅(001) under SiO₂", "note": "In HSE06 the step between the relaxed ends differs from its name, as Si117–N213 also forms. In HSE06 and r²SCAN the H that is given off ends bonded to Si92, and not as a free atom. In HSE06 and r²SCAN the program warned that an end may lie above its minimum, which would make the barrier from it too low. In HSE06 the path dips at least 0.18 eV under its start on that side of the top, so the barrier from that dip is higher. In r²SCAN the path dips at least 0.11 eV under its start on that side of the top, so the barrier from that dip is higher. In r²SCAN another route's end, with the products placed otherwise, lies 0.08 eV under this one's, so the barrier from there is that much higher. The two paths differ in whether Si117–N213 changes, so some of the functionals' spread may come from that.", "HSE06": 1.59, "HISS": 1.69, "LC-ωPBE": 1.58, "r²SCAN": 1.54, "r²SCAN+rVV10": 1.55, "RPBE": 1.51}], "agreement": {"margin": 0.05, "all methods": {"on_each_member's_sign": {"agree": 2, "disagree": 0}, "on_each_pair's_order": {"agree": 1, "disagree": 0}}, "HISS against HSE06": {"on_each_member's_sign": {"agree": 2, "disagree": 0}, "on_each_pair's_order": {"agree": 1, "disagree": 0}, "mean_difference": 0.08, "mean_absolute_difference_as_percent_of_the_mean_size": 6.0, "mean_absolute_difference_in_changes_between_members_as_percent_of_their_mean_size": 8.0}, "LC-ωPBE against HSE06": {"on_each_member's_sign": {"agree": 2, "disagree": 0}, "on_each_pair's_order": {"agree": 1, "disagree": 0}, "mean_difference": -0.145, "mean_absolute_difference_as_percent_of_the_mean_size": 10.8, "mean_absolute_difference_in_changes_between_members_as_percent_of_their_mean_size": 54.0}, "r²SCAN against HSE06": {"on_each_member's_sign": {"agree": 2, "disagree": 0}, "on_each_pair's_order": {"agree": 1, "disagree": 0}, "mean_difference": -0.085, "mean_absolute_difference_as_percent_of_the_mean_size": 6.3, "mean_absolute_difference_in_changes_between_members_as_percent_of_their_mean_size": 14.0}, "r²SCAN+rVV10 against HSE06": {"on_each_member's_sign": {"agree": 2, "disagree": 0}, "on_each_pair's_order": {"agree": 1, "disagree": 0}, "mean_difference": -0.075, "mean_absolute_difference_as_percent_of_the_mean_size": 5.6, "mean_absolute_difference_in_changes_between_members_as_percent_of_their_mean_size": 14.0}, "RPBE against HSE06": {"on_each_member's_sign": {"agree": 2, "disagree": 0}, "on_each_pair's_order": {"agree": 1, "disagree": 0}, "mean_difference": -0.11, "mean_absolute_difference_as_percent_of_the_mean_size": 8.2, "mean_absolute_difference_in_changes_between_members_as_percent_of_their_mean_size": 12.0}}}, {"quantity": "the reverse barrier, in eV", "methods_and_checks": ["Plane-wave PAW DFT, with waves that fade out about a cutoff of 510 eV and end at 561, the one k-point (¼, ¼, ¼) and 0.01 eV of Gaussian smearing. A learned potential proposed each route, and r²SCAN and HSE06 each relaxed its ends and its elastic band, unless a member's note says otherwise. The other hybrids are single points on HSE06's path, and the other functionals on r²SCAN's. Each member has its own lowest route, so the partner atoms can differ, as well as what the series changes. A route has a start and an end. Each is this route's own local minimum, with the reactants or the products side by side, and their lowest form can lie well under it. A site alone was relaxed once from the clean stack's structure, with no search for lower forms. Against 10 measured activation energies of H₂'s reaction with dangling bonds and of the H's loss, with zero-point terms, HSE06 was 0.35 eV off on average (16% of their size). That missed our marks, but beat predicting no change between like cases. The others' mean misses were: HISS 0.36 eV (17%), r²SCAN 0.39 eV (18%). At the Si and Ge of a channel, its barriers counted from H₂ in the gas were on average 0.33 eV too low (21%), and its energies to free an H atom 0.48 eV too high (18%). Some of the measured barriers count from H₂ dissolved in the oxide, which could move that first error by 0.1 eV (6%) either way. Those are all in Si, SiGe, SiC or SiO₂, and no other material's, passivant's or step's energy was checked. On SiO₂ on relaxed Si₀.₂₅Ge₀.₇₅(001): The alloy's order has two planes of pure Ge and two of half Ge in turn, which a trend with depth will follow."], "members": [{"member": "a dangling bond on Ge, backed by two Ge and one Si, at H109, 0.5 Å into the Si₀.₂₅Ge₀.₇₅ from interface 2, relaxed Si₀.₂₅Ge₀.₇₅(001) under SiO₂", "note": "In HSE06 and r²SCAN the step between the relaxed ends differs from its name, as Ge3–N213 is bonded at both ends. In HSE06 and r²SCAN the H that is given off ends bonded to Si15, and not as a free atom. In HSE06 the program warned that an end may lie above its minimum, which would make the barrier from it too low. In r²SCAN another route's start, with the reactants placed otherwise, lies 0.12 eV under this one's, so the barrier from there is that much higher.", "HSE06": 0.46, "HISS": 0.64, "LC-ωPBE": 0.74, "r²SCAN": 0.41, "r²SCAN+rVV10": 0.4, "RPBE": 0.26}, {"member": "a dangling bond on Ge, backed by two Si and one Ge, at H107, 1.4 Å into the Si₀.₂₅Ge₀.₇₅ from interface 1, relaxed Si₀.₂₅Ge₀.₇₅(001) under SiO₂", "note": "In HSE06 the step between the relaxed ends differs from its name, as Si117–N213 also forms. In HSE06 and r²SCAN the H that is given off ends bonded to Si92, and not as a free atom. In HSE06 and r²SCAN the program warned that an end may lie above its minimum, which would make the barrier from it too low. In HSE06 the path dips at least 0.18 eV under its start on that side of the top, so the barrier from that dip is higher. In r²SCAN the path dips at least 0.11 eV under its start on that side of the top, so the barrier from that dip is higher. In r²SCAN another route's end, with the products placed otherwise, lies 0.08 eV under this one's, so the barrier from there is that much higher. The two paths differ in whether Si117–N213 changes, so some of the functionals' spread may come from that.", "HSE06": 0.96, "HISS": 1.07, "LC-ωPBE": 1.19, "r²SCAN": 0.71, "r²SCAN+rVV10": 0.7, "RPBE": 0.55}], "agreement": {"margin": 0.05, "all methods": {"on_each_member's_sign": {"agree": 2, "disagree": 0}, "on_each_pair's_order": {"agree": 1, "disagree": 0}}, "HISS against HSE06": {"on_each_member's_sign": {"agree": 2, "disagree": 0}, "on_each_pair's_order": {"agree": 1, "disagree": 0}, "mean_difference": 0.145, "mean_absolute_difference_as_percent_of_the_mean_size": 20.4, "mean_absolute_difference_in_changes_between_members_as_percent_of_their_mean_size": 14.0}, "LC-ωPBE against HSE06": {"on_each_member's_sign": {"agree": 2, "disagree": 0}, "on_each_pair's_order": {"agree": 1, "disagree": 0}, "mean_difference": 0.255, "mean_absolute_difference_as_percent_of_the_mean_size": 35.9, "mean_absolute_difference_in_changes_between_members_as_percent_of_their_mean_size": 10.0}, "r²SCAN against HSE06": {"on_each_member's_sign": {"agree": 2, "disagree": 0}, "on_each_pair's_order": {"agree": 1, "disagree": 0}, "mean_difference": -0.15, "mean_absolute_difference_as_percent_of_the_mean_size": 21.1, "mean_absolute_difference_in_changes_between_members_as_percent_of_their_mean_size": 40.0}, "r²SCAN+rVV10 against HSE06": {"on_each_member's_sign": {"agree": 2, "disagree": 0}, "on_each_pair's_order": {"agree": 1, "disagree": 0}, "mean_difference": -0.16, "mean_absolute_difference_as_percent_of_the_mean_size": 22.5, "mean_absolute_difference_in_changes_between_members_as_percent_of_their_mean_size": 40.0}, "RPBE against HSE06": {"on_each_member's_sign": {"agree": 2, "disagree": 0}, "on_each_pair's_order": {"agree": 1, "disagree": 0}, "mean_difference": -0.305, "mean_absolute_difference_as_percent_of_the_mean_size": 43.0, "mean_absolute_difference_in_changes_between_members_as_percent_of_their_mean_size": 42.0}}}, {"quantity": "the reaction energy, in eV", "methods_and_checks": ["Plane-wave PAW DFT, with waves that fade out about a cutoff of 510 eV and end at 561, the one k-point (¼, ¼, ¼) and 0.01 eV of Gaussian smearing. A learned potential proposed each route, and r²SCAN and HSE06 each relaxed its ends and its elastic band, unless a member's note says otherwise. The other hybrids are single points on HSE06's path, and the other functionals on r²SCAN's. Each member has its own lowest route, so the partner atoms can differ, as well as what the series changes. A route has a start and an end. Each is this route's own local minimum, with the reactants or the products side by side, and their lowest form can lie well under it. A site alone was relaxed once from the clean stack's structure, with no search for lower forms. Against 10 measured activation energies of H₂'s reaction with dangling bonds and of the H's loss, with zero-point terms, HSE06 was 0.35 eV off on average (16% of their size). That missed our marks, but beat predicting no change between like cases. The others' mean misses were: HISS 0.36 eV (17%), r²SCAN 0.39 eV (18%). At the Si and Ge of a channel, its barriers counted from H₂ in the gas were on average 0.33 eV too low (21%), and its energies to free an H atom 0.48 eV too high (18%). Some of the measured barriers count from H₂ dissolved in the oxide, which could move that first error by 0.1 eV (6%) either way. Those are all in Si, SiGe, SiC or SiO₂, and no other material's, passivant's or step's energy was checked. On SiO₂ on relaxed Si₀.₂₅Ge₀.₇₅(001): The alloy's order has two planes of pure Ge and two of half Ge in turn, which a trend with depth will follow."], "members": [{"member": "a dangling bond on Ge, backed by two Ge and one Si, at H109, 0.5 Å into the Si₀.₂₅Ge₀.₇₅ from interface 2, relaxed Si₀.₂₅Ge₀.₇₅(001) under SiO₂", "note": "In HSE06 and r²SCAN the step between the relaxed ends differs from its name, as Ge3–N213 is bonded at both ends. In HSE06 and r²SCAN the H that is given off ends bonded to Si15, and not as a free atom. In HSE06 the program warned that an end may lie above its minimum, which would make the barrier from it too low. In r²SCAN another route's start, with the reactants placed otherwise, lies 0.12 eV under this one's, so the barrier from there is that much higher.", "HSE06": 0.63, "HISS": 0.51, "LC-ωPBE": 0.07, "r²SCAN": 0.56, "r²SCAN+rVV10": 0.58, "RPBE": 0.68}, {"member": "a dangling bond on Ge, backed by two Si and one Ge, at H107, 1.4 Å into the Si₀.₂₅Ge₀.₇₅ from interface 1, relaxed Si₀.₂₅Ge₀.₇₅(001) under SiO₂", "note": "In HSE06 the step between the relaxed ends differs from its name, as Si117–N213 also forms. In HSE06 and r²SCAN the H that is given off ends bonded to Si92, and not as a free atom. In HSE06 and r²SCAN the program warned that an end may lie above its minimum, which would make the barrier from it too low. In HSE06 the path dips at least 0.18 eV under its start on that side of the top, so the barrier from that dip is higher. In r²SCAN the path dips at least 0.11 eV under its start on that side of the top, so the barrier from that dip is higher. In r²SCAN another route's end, with the products placed otherwise, lies 0.08 eV under this one's, so the barrier from there is that much higher. The two paths differ in whether Si117–N213 changes, so some of the functionals' spread may come from that.", "HSE06": 0.63, "HISS": 0.61, "LC-ωPBE": 0.38, "r²SCAN": 0.83, "r²SCAN+rVV10": 0.84, "RPBE": 0.96}], "agreement": {"margin": 0.05, "all methods": {"on_each_member's_sign": {"agree": 2, "disagree": 0}, "on_each_pair's_order": {"agree": 0, "disagree": 0, "too_close_to_tell": 1}}, "HISS against HSE06": {"on_each_member's_sign": {"agree": 2, "disagree": 0}, "on_each_pair's_order": {"agree": 0, "disagree": 0, "too_close_to_tell": 1}, "mean_difference": -0.07, "mean_absolute_difference_as_percent_of_the_mean_size": 11.1, "mean_absolute_difference_in_changes_between_members_as_percent_of_their_mean_size": null}, "LC-ωPBE against HSE06": {"on_each_member's_sign": {"agree": 2, "disagree": 0}, "on_each_pair's_order": {"agree": 0, "disagree": 0, "too_close_to_tell": 1}, "mean_difference": -0.405, "mean_absolute_difference_as_percent_of_the_mean_size": 64.3, "mean_absolute_difference_in_changes_between_members_as_percent_of_their_mean_size": null}, "r²SCAN against HSE06": {"on_each_member's_sign": {"agree": 2, "disagree": 0}, "on_each_pair's_order": {"agree": 0, "disagree": 0, "too_close_to_tell": 1}, "mean_difference": 0.065, "mean_absolute_difference_as_percent_of_the_mean_size": 21.4, "mean_absolute_difference_in_changes_between_members_as_percent_of_their_mean_size": null}, "r²SCAN+rVV10 against HSE06": {"on_each_member's_sign": {"agree": 2, "disagree": 0}, "on_each_pair's_order": {"agree": 0, "disagree": 0, "too_close_to_tell": 1}, "mean_difference": 0.08, "mean_absolute_difference_as_percent_of_the_mean_size": 20.6, "mean_absolute_difference_in_changes_between_members_as_percent_of_their_mean_size": null}, "RPBE against HSE06": {"on_each_member's_sign": {"agree": 2, "disagree": 0}, "on_each_pair's_order": {"agree": 0, "disagree": 0, "too_close_to_tell": 1}, "mean_difference": 0.19, "mean_absolute_difference_as_percent_of_the_mean_size": 30.2, "mean_absolute_difference_in_changes_between_members_as_percent_of_their_mean_size": null}}}, {"quantity": "the top's height over the separated reactants, with the site neutral, any molecule in the gas and any carrier at the band edge of Si₀.₂₅Ge₀.₇₅, in eV", "methods_and_checks": ["Plane-wave PAW DFT, with waves that fade out about a cutoff of 510 eV and end at 561, the one k-point (¼, ¼, ¼) and 0.01 eV of Gaussian smearing. A learned potential proposed each route, and r²SCAN and HSE06 each relaxed its ends and its elastic band, unless a member's note says otherwise. The other hybrids are single points on HSE06's path, and the other functionals on r²SCAN's. Each member has its own lowest route, so the partner atoms can differ, as well as what the series changes. A route has a start and an end. Each is this route's own local minimum, with the reactants or the products side by side, and their lowest form can lie well under it. A site alone was relaxed once from the clean stack's structure, with no search for lower forms. Against 10 measured activation energies of H₂'s reaction with dangling bonds and of the H's loss, with zero-point terms, HSE06 was 0.35 eV off on average (16% of their size). That missed our marks, but beat predicting no change between like cases. The others' mean misses were: HISS 0.36 eV (17%), r²SCAN 0.39 eV (18%). At the Si and Ge of a channel, its barriers counted from H₂ in the gas were on average 0.33 eV too low (21%), and its energies to free an H atom 0.48 eV too high (18%). Some of the measured barriers count from H₂ dissolved in the oxide, which could move that first error by 0.1 eV (6%) either way. Those are all in Si, SiGe, SiC or SiO₂, and no other material's, passivant's or step's energy was checked. On SiO₂ on relaxed Si₀.₂₅Ge₀.₇₅(001): The alloy's order has two planes of pure Ge and two of half Ge in turn, which a trend with depth will follow."], "members": [{"member": "a dangling bond on Ge, backed by two Ge and one Si, at H109, 0.5 Å into the Si₀.₂₅Ge₀.₇₅ from interface 2, relaxed Si₀.₂₅Ge₀.₇₅(001) under SiO₂", "note": "In HSE06 and r²SCAN the step between the relaxed ends differs from its name, as Ge3–N213 is bonded at both ends. In HSE06 and r²SCAN the H that is given off ends bonded to Si15, and not as a free atom. In HSE06 the program warned that an end may lie above its minimum, which would make the barrier from it too low. In r²SCAN another route's start, with the reactants placed otherwise, lies 0.12 eV under this one's, so the barrier from there is that much higher.", "HSE06": 1.14, "HISS": 1.22, "LC-ωPBE": 1.22, "r²SCAN": 0.85, "r²SCAN+rVV10": 0.6, "RPBE": 1.46}, {"member": "a dangling bond on Ge, backed by two Si and one Ge, at H107, 1.4 Å into the Si₀.₂₅Ge₀.₇₅ from interface 1, relaxed Si₀.₂₅Ge₀.₇₅(001) under SiO₂", "note": "In HSE06 the step between the relaxed ends differs from its name, as Si117–N213 also forms. In HSE06 and r²SCAN the H that is given off ends bonded to Si92, and not as a free atom. In HSE06 and r²SCAN the program warned that an end may lie above its minimum, which would make the barrier from it too low. In HSE06 the path dips at least 0.18 eV under its start on that side of the top, so the barrier from that dip is higher. In r²SCAN the path dips at least 0.11 eV under its start on that side of the top, so the barrier from that dip is higher. In r²SCAN another route's end, with the products placed otherwise, lies 0.08 eV under this one's, so the barrier from there is that much higher. The two paths differ in whether Si117–N213 changes, so some of the functionals' spread may come from that.", "HSE06": 1.97, "HISS": 2.04, "LC-ωPBE": 2.06, "r²SCAN": 1.69, "r²SCAN+rVV10": 1.43, "RPBE": 2.39}], "agreement": {"margin": 0.05, "all methods": {"on_each_member's_sign": {"agree": 2, "disagree": 0}, "on_each_pair's_order": {"agree": 1, "disagree": 0}}, "HISS against HSE06": {"on_each_member's_sign": {"agree": 2, "disagree": 0}, "on_each_pair's_order": {"agree": 1, "disagree": 0}, "mean_difference": 0.075, "mean_absolute_difference_as_percent_of_the_mean_size": 4.8, "mean_absolute_difference_in_changes_between_members_as_percent_of_their_mean_size": 1.2}, "LC-ωPBE against HSE06": {"on_each_member's_sign": {"agree": 2, "disagree": 0}, "on_each_pair's_order": {"agree": 1, "disagree": 0}, "mean_difference": 0.085, "mean_absolute_difference_as_percent_of_the_mean_size": 5.5, "mean_absolute_difference_in_changes_between_members_as_percent_of_their_mean_size": 1.2}, "r²SCAN against HSE06": {"on_each_member's_sign": {"agree": 2, "disagree": 0}, "on_each_pair's_order": {"agree": 1, "disagree": 0}, "mean_difference": -0.285, "mean_absolute_difference_as_percent_of_the_mean_size": 18.3, "mean_absolute_difference_in_changes_between_members_as_percent_of_their_mean_size": 1.2}, "r²SCAN+rVV10 against HSE06": {"on_each_member's_sign": {"agree": 2, "disagree": 0}, "on_each_pair's_order": {"agree": 1, "disagree": 0}, "mean_difference": -0.54, "mean_absolute_difference_as_percent_of_the_mean_size": 34.7, "mean_absolute_difference_in_changes_between_members_as_percent_of_their_mean_size": 0.0}, "RPBE against HSE06": {"on_each_member's_sign": {"agree": 2, "disagree": 0}, "on_each_pair's_order": {"agree": 1, "disagree": 0}, "mean_difference": 0.37, "mean_absolute_difference_as_percent_of_the_mean_size": 23.8, "mean_absolute_difference_in_changes_between_members_as_percent_of_their_mean_size": 12.0}}}]}